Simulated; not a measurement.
{"formula": "La4Bi3", "space_group": "I-43d", "property": "Bader charges", "method": {"name": "r²SCAN+rVV10, with Bader's analysis of the density", "program": "our DFT code", "known_error": "In our tests on over 100 crystals, our DFT code's and VASP's mean charges of an element differed by 0.01 e in the median, and by about 0.3 e at most, in perchlorates, where our DFT code's match a calculation with all the electrons."}, "notes": ["A Bader charge is not an oxidation state: in a salt it's usually smaller, and in an alloy it also counts how the atoms share the space.", "Our own script averages the atoms' charges, and gives any maximum of the density on a bond between two like atoms of a non-metal or metalloid to those atoms.", "Electrons between the atoms, as in an electride, count as an atom's unless the density has a maximum there.", "The values leave out spin–orbit coupling."], "caution": "The crystal's structure or ground state is in some doubt; see the notes after the results.", "values": {"mean_charges_e": {"La": 1.27, "Bi": -1.7}, "mean_basin_volumes_Å3": {"La": 26.8, "Bi": 44.2}}, "structure": {"cell": {"a": 9.86}, "sites": [["La", "16c", 0.0707, 0.0707, 0.0707], ["Bi", "12a", 0.375, 0, 0.25]], "relaxed_in": "r²SCAN+rVV10", "starting_structure": "a calculated one from the Materials Project"}, "ground_state": {"method": "r²SCAN+rVV10", "program": "our DFT code", "energy_above_hull_meV_per_atom": 16, "magnetic_order": "ferromagnetic"}, "notes_on_the_results": {"notes": ["The remaining notes are on the crystal's structure and ground state.", "DFT often gives a metal weak moments that the real one lacks, so this one's may not be real."]}, "run_times": {"this_property": ["Our DFT code, r²SCAN+rVV10 single point with Bader charges (14 atoms, 6×6×6 k-mesh, spin-polarised): 84 s on 16 vCPUs (AMD EPYC)."]}}